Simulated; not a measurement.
{"material": "amorphous Ca₀.₆Si₀.₄O₁.₂N₀.₁₃ on 4H-SiC", "family": "amorphous insulators on GaN and silicon carbide", "design": {"channel": "4H-SiC", "host": "Ca", "guest": "Si", "share": 0.4, "nitrogen": 0.1}, "what": "one periodic stack of amorphous Ca₀.₆Si₀.₄O₁.₂N₀.₁₃ and 4H-SiC(0001), with two interfaces", "formula": "Ca28C120H24N8O66Si139", "method": "Quenched from the melt with the learned potential PET-MAD, and partly relaxed in r²SCAN with the channel's inner planes held. The barriers use this stack's line-up, HSE06 edges for the channel, and dielectric-dependent PBE0 edges for the vibrating glass. The channel is two mirrored halves, whose backs are capped with hydrogen and face each other across a gap.", "check_against_measurements": {"summary": "Barriers for holes were compared with 18 photoemission values from three groups, mostly of simple oxides on GaN. A change of insulator within one group's values was 0.63 eV off, against 1.03 eV for predicting no change, but among the metal oxides alone it was hardly better than predicting no change. Barriers for electrons failed the same check (1.6 eV off, no better than no change), and oxynitrides, the interface's own dipole and the other properties are unchecked.", "properties": {"barrier for holes": {"bar": "missed, with an error in a change of 0.63 eV, where 0.5 was allowed and predicting no change gives 1.03", "least_change_taken_as_resolved": "0.65 eV"}}, "failed": {"barrier for electrons": "an error in a change of 1.63 eV, against a bar of 0.50 and 1.60 for predicting no change"}}, "known_limit": "Against 12 measured cases on GaN and SiC, ten of this method's conduction edges were within about 0.8 eV, as often high as low. MgO's was about 3 eV too low, and that of an oxide of Al and Ti 1.5 eV too high. So a change in the barrier for electrons between insulators was no better than predicting none.", "caveats": ["By our own rule, a cell is partly crystallised if its cations' strongest Bragg peak is over half a perfect crystal's. Glassy ones have 0.15 to 0.4 of it, and some lie between.", "The hybrid's gaps of these glasses can miss those of real films by about 2 eV either way. Silica's is 9.9 eV against a measured 8.9 (Afanas'ev and Stesmans, 2000), and MgO's barriers on GaN are 2.3 eV for holes and 0.1 for electrons, against a measured 1.2 and 2.8 (Supardan and colleagues, 2019)."], "quench_ps": 13.8, "partly_crystallised": false, "strongest_bragg_peak_of_the_cations": 0.225, "barriers_ev": {"electrons": 0.237, "holes": 2.637}, "r2scan_gap_at_one_k_point_ev": 1.631, "largest_force_left_ev_angstrom": 0.322, "structure_from_learned_potential": {"lattice_angstrom": [[9.228, 5.328, 0.0], [-9.228, 5.328, 0.0], [0.0, 0.0, 47.869]], "sites_fractional": [["Si", 0.0005, 0.5053, 0.5723], ["Si", 0.1711, 0.8391, 0.5736], ["Si", 0.0009, 0.0011, 0.5709], ["Si", 0.1683, 0.3341, 0.5718], ["Si", 0.3345, 0.6667, 0.5749], ["Si", 0.3325, 0.167, 0.571], ["Si", 0.5045, 0.5071, 0.571], ["Si", 0.6704, 0.8337, 0.5709], ["Si", 0.5091, 0.0002, 0.5733], ["Si", 0.6565, 0.3284, 0.5731], ["Si", 0.8349, 0.6652, 0.5724], ["Si", 0.8376, 0.1698, 0.5721], ["C", 0.169, 0.67, 0.5601], ["C", 0.3397, 0.0025, 0.5597], ["C", 0.1664, 0.167, 0.5584], ["C", 0.3335, 0.5006, 0.56], ["C", 0.5012, 0.8308, 0.5595], ["C", 0.4982, 0.3359, 0.5588], ["C", 0.672, 0.6689, 0.5577], ["C", 0.8351, 0.0034, 0.5588], ["C", 0.6713, 0.1702, 0.5598], ["C", 0.829, 0.4964, 0.5599], ["C", 0.001, 0.834, 0.5598], ["C", 0.0025, 0.3374, 0.5597], ["Si", 0.1676, 0.6676, 0.5205], ["Si", 0.3345, 0.9999, 0.5202], ["Si", 0.1667, 0.1668, 0.5193], ["Si", 0.3331, 0.5003, 0.5201], ["Si", 0.4994, 0.8324, 0.5202], ["Si", 0.5, 0.3339, 0.5195], ["Si", 0.6678, 0.667, 0.5192], ["Si", 0.8333, 0.0006, 0.5194], ["Si", 0.6676, 0.1674, 0.5201], ["Si", 0.832, 0.499, 0.5201], ["Si", 0.0001, 0.8332, 0.52], ["Si", 0.0003, 0.3343, 0.5199], ["C", 0.1667, 0.5, 0.5069], ["C", 0.3333, 0.8333, 0.5069], ["C", 0.1667, 1.0, 0.5069], ["C", 0.3333, 0.3333, 0.5069], ["C", 0.5, 0.6667, 0.5069], ["C", 0.5, 0.1667, 0.5069], ["C", 0.6667, 0.5, 0.5069], ["C", 0.8333, 0.8333, 0.5069], ["C", 0.6667, 1.0, 0.5069], ["C", 0.8333, 0.3333, 0.5069], ["C", 0.0, 0.6667, 0.5069], ["C", 0.0, 0.1667, 0.5069], ["Si", 0.1667, 0.5, 0.4673], ["Si", 0.3333, 0.8333, 0.4673], ["Si", 0.1667, 1.0, 0.4673], ["Si", 0.3333, 0.3333, 0.4673], ["Si", 0.5, 0.6667, 0.4673], ["Si", 0.5, 0.1667, 0.4673], ["Si", 0.6667, 0.5, 0.4673], ["Si", 0.8333, 0.8333, 0.4673], ["Si", 0.6667, 1.0, 0.4673], ["Si", 0.8333, 0.3333, 0.4673], ["Si", 0.0, 0.6667, 0.4673], ["Si", 0.0, 0.1667, 0.4673], ["C", 0.1667, 0.6667, 0.4541], ["C", 0.3333, 0.0, 0.4541], ["C", 0.1667, 0.1667, 0.4541], ["C", 0.3333, 0.5, 0.4541], ["C", 0.5, 0.8333, 0.4541], ["C", 0.5, 0.3333, 0.4541], ["C", 0.6667, 0.6667, 0.4541], ["C", 0.8333, 0.0, 0.4541], ["C", 0.6667, 0.1667, 0.4541], ["C", 0.8333, 0.5, 0.4541], ["C", 0.0, 0.8333, 0.4541], ["C", 0.0, 0.3333, 0.4541], ["Si", 0.1667, 0.6667, 0.4147], ["Si", 0.3333, 0.0, 0.4147], ["Si", 0.1667, 0.1667, 0.4147], ["Si", 0.3333, 0.5, 0.4147], ["Si", 0.5, 0.8333, 0.4147], ["Si", 0.5, 0.3333, 0.4147], ["Si", 0.6667, 0.6667, 0.4147], ["Si", 0.8333, 0.0, 0.4147], ["Si", 0.6667, 0.1667, 0.4147], ["Si", 0.8333, 0.5, 0.4147], ["Si", 0.0, 0.8333, 0.4147], ["Si", 0.0, 0.3333, 0.4147], ["C", 1.0, 0.5, 0.4017], ["C", 0.1667, 0.8333, 0.4017], ["C", 0.0, 0.0, 0.4017], ["C", 0.1667, 0.3333, 0.4017], ["C", 0.3333, 0.6667, 0.4017], ["C", 0.3333, 0.1667, 0.4017], ["C", 0.5, 0.5, 0.4017], ["C", 0.6667, 0.8333, 0.4017], ["C", 0.5, 1.0, 0.4017], ["C", 0.6667, 0.3333, 0.4017], ["C", 0.8333, 0.6667, 0.4017], ["C", 0.8333, 0.1667, 0.4017], ["Si", 1.0, 0.5, 0.3621], ["Si", 0.1667, 0.8333, 0.3621], ["Si", 0.0, 0.0, 0.3621], ["Si", 0.1667, 0.3333, 0.3621], ["Si", 0.3333, 0.6667, 0.3621], ["Si", 0.3333, 0.1667, 0.3621], ["Si", 0.5, 0.5, 0.3621], ["Si", 0.6667, 0.8333, 0.3621], ["Si", 0.5, 1.0, 0.3621], ["Si", 0.6667, 0.3333, 0.3621], ["Si", 0.8333, 0.6667, 0.3621], ["Si", 0.8333, 0.1667, 0.3621], ["C", 0.1667, 0.6667, 0.3489], ["C", 0.3333, 0.0, 0.3489], ["C", 0.1667, 0.1667, 0.3489], ["C", 0.3333, 0.5, 0.3489], ["C", 0.5, 0.8333, 0.3489], ["C", 0.5, 0.3333, 0.3489], ["C", 0.6667, 0.6667, 0.3489], ["C", 0.8333, 0.0, 0.3489], ["C", 0.6667, 0.1667, 0.3489], ["C", 0.8333, 0.5, 0.3489], ["C", 0.0, 0.8333, 0.3489], ["C", 0.0, 0.3333, 0.3489], ["H", 0.1667, 0.6667, 0.3266], ["H", 0.3333, 0.0, 0.3266], ["H", 0.1667, 0.1667, 0.3266], ["H", 0.3333, 0.5, 0.3266], ["H", 0.5, 0.8333, 0.3266], ["H", 0.5, 0.3333, 0.3266], ["H", 0.6667, 0.6667, 0.3266], ["H", 0.8333, 0.0, 0.3266], ["H", 0.6667, 0.1667, 0.3266], ["H", 0.8333, 0.5, 0.3266], ["H", 0.0, 0.8333, 0.3266], ["H", 0.0, 0.3333, 0.3266], ["Si", 0.9993, 0.5041, 0.999], ["Si", 0.1698, 0.8381, 0.9973], ["Si", 0.9944, 0.9955, 0.9989], ["Si", 0.1638, 0.3358, 0.9974], ["Si", 0.3314, 0.6682, 0.9974], ["Si", 0.3367, 0.1684, 0.9991], ["Si", 0.5006, 0.4998, 0.9969], ["Si", 0.6612, 0.8315, 0.0021], ["Si", 0.4998, 0.0001, 0.0027], ["Si", 0.6675, 0.3361, 0.0003], ["Si", 0.8322, 0.667, 0.0017], ["Si", 0.8308, 0.1637, 0.9995], ["C", 0.167, 0.6698, 0.0118], ["C", 0.3327, 0.0013, 0.0132], ["C", 0.1648, 0.1669, 0.011], ["C", 0.3328, 0.5003, 0.0107], ["C", 0.4961, 0.8316, 0.0145], ["C", 0.5001, 0.335, 0.0128], ["C", 0.6642, 0.6659, 0.0132], ["C", 0.831, 0.998, 0.0134], ["C", 0.6671, 0.169, 0.0131], ["C", 0.8332, 0.5009, 0.0139], ["C", 0.0013, 0.8338, 0.0124], ["C", 0.9983, 0.3343, 0.012], ["Si", 0.167, 0.6675, 0.0517], ["Si", 0.3326, 0.9999, 0.0525], ["Si", 0.1664, 0.1672, 0.0515], ["Si", 0.3332, 0.5, 0.0513], ["Si", 0.4986, 0.8322, 0.0532], ["Si", 0.4998, 0.3339, 0.0522], ["Si", 0.6656, 0.6659, 0.0526], ["Si", 0.8333, 0.9998, 0.0527], ["Si", 0.6671, 0.1677, 0.0527], ["Si", 0.8336, 0.5, 0.0528], ["Si", 0.0008, 0.8335, 0.0522], ["Si", 0.0003, 0.3338, 0.0518], ["C", 0.1667, 0.5, 0.0656], ["C", 0.3333, 0.8333, 0.0656], ["C", 0.1667, 1.0, 0.0656], ["C", 0.3333, 0.3333, 0.0656], ["C", 0.5, 0.6667, 0.0656], ["C", 0.5, 0.1667, 0.0656], ["C", 0.6667, 0.5, 0.0656], ["C", 0.8333, 0.8333, 0.0656], ["C", 0.6667, 1.0, 0.0656], ["C", 0.8333, 0.3333, 0.0656], ["C", 0.0, 0.6667, 0.0656], ["C", 0.0, 0.1667, 0.0656], ["Si", 0.1667, 0.5, 0.1052], ["Si", 0.3333, 0.8333, 0.1052], ["Si", 0.1667, 1.0, 0.1052], ["Si", 0.3333, 0.3333, 0.1052], ["Si", 0.5, 0.6667, 0.1052], ["Si", 0.5, 0.1667, 0.1052], ["Si", 0.6667, 0.5, 0.1052], ["Si", 0.8333, 0.8333, 0.1052], ["Si", 0.6667, 1.0, 0.1052], ["Si", 0.8333, 0.3333, 0.1052], ["Si", 0.0, 0.6667, 0.1052], ["Si", 0.0, 0.1667, 0.1052], ["C", 0.1667, 0.6667, 0.1184], ["C", 0.3333, 0.0, 0.1184], ["C", 0.1667, 0.1667, 0.1184], ["C", 0.3333, 0.5, 0.1184], ["C", 0.5, 0.8333, 0.1184], ["C", 0.5, 0.3333, 0.1184], ["C", 0.6667, 0.6667, 0.1184], ["C", 0.8333, 0.0, 0.1184], ["C", 0.6667, 0.1667, 0.1184], ["C", 0.8333, 0.5, 0.1184], ["C", 0.0, 0.8333, 0.1184], ["C", 0.0, 0.3333, 0.1184], ["Si", 0.1667, 0.6667, 0.1578], ["Si", 0.3333, 0.0, 0.1578], ["Si", 0.1667, 0.1667, 0.1578], ["Si", 0.3333, 0.5, 0.1578], ["Si", 0.5, 0.8333, 0.1578], ["Si", 0.5, 0.3333, 0.1578], ["Si", 0.6667, 0.6667, 0.1578], ["Si", 0.8333, 0.0, 0.1578], ["Si", 0.6667, 0.1667, 0.1578], ["Si", 0.8333, 0.5, 0.1578], ["Si", 0.0, 0.8333, 0.1578], ["Si", 0.0, 0.3333, 0.1578], ["C", 1.0, 0.5, 0.1708], ["C", 0.1667, 0.8333, 0.1708], ["C", 0.0, 0.0, 0.1708], ["C", 0.1667, 0.3333, 0.1708], ["C", 0.3333, 0.6667, 0.1708], ["C", 0.3333, 0.1667, 0.1708], ["C", 0.5, 0.5, 0.1708], ["C", 0.6667, 0.8333, 0.1708], ["C", 0.5, 1.0, 0.1708], ["C", 0.6667, 0.3333, 0.1708], ["C", 0.8333, 0.6667, 0.1708], ["C", 0.8333, 0.1667, 0.1708], ["Si", 1.0, 0.5, 0.2104], ["Si", 0.1667, 0.8333, 0.2104], ["Si", 0.0, 0.0, 0.2104], ["Si", 0.1667, 0.3333, 0.2104], ["Si", 0.3333, 0.6667, 0.2104], ["Si", 0.3333, 0.1667, 0.2104], ["Si", 0.5, 0.5, 0.2104], ["Si", 0.6667, 0.8333, 0.2104], ["Si", 0.5, 1.0, 0.2104], ["Si", 0.6667, 0.3333, 0.2104], ["Si", 0.8333, 0.6667, 0.2104], ["Si", 0.8333, 0.1667, 0.2104], ["C", 0.1667, 0.6667, 0.2236], ["C", 0.3333, 0.0, 0.2236], ["C", 0.1667, 0.1667, 0.2236], ["C", 0.3333, 0.5, 0.2236], ["C", 0.5, 0.8333, 0.2236], ["C", 0.5, 0.3333, 0.2236], ["C", 0.6667, 0.6667, 0.2236], ["C", 0.8333, 0.0, 0.2236], ["C", 0.6667, 0.1667, 0.2236], ["C", 0.8333, 0.5, 0.2236], ["C", 0.0, 0.8333, 0.2236], ["C", 0.0, 0.3333, 0.2236], ["H", 0.1667, 0.6667, 0.2459], ["H", 0.3333, 0.0, 0.2459], ["H", 0.1667, 0.1667, 0.2459], ["H", 0.3333, 0.5, 0.2459], ["H", 0.5, 0.8333, 0.2459], ["H", 0.5, 0.3333, 0.2459], ["H", 0.6667, 0.6667, 0.2459], ["H", 0.8333, 0.0, 0.2459], ["H", 0.6667, 0.1667, 0.2459], ["H", 0.8333, 0.5, 0.2459], ["H", 0.0, 0.8333, 0.2459], ["H", 0.0, 0.3333, 0.2459], ["Si", 0.9687, 0.3793, 0.7767], ["Ca", 0.5354, 0.6832, 0.7852], ["Ca", 0.6627, 0.0536, 0.8844], ["O", 0.3442, 0.1638, 0.9651], ["O", 0.501, 0.227, 0.9001], ["Ca", 0.2065, 0.7958, 0.7609], ["Si", 0.0398, 0.5534, 0.8758], ["O", 0.2289, 0.0443, 0.8939], ["Ca", 0.35, 0.5111, 0.9332], ["O", 0.6386, 0.832, 0.9674], ["O", 0.0194, 0.6823, 0.6522], ["O", 0.288, 0.2445, 0.7754], ["O", 0.6753, 0.2076, 0.7329], ["N", 0.5422, 0.3747, 0.7435], ["Si", 0.3809, 0.4522, 0.8536], ["O", 0.9953, 0.5128, 0.9651], ["O", 0.3359, 0.6622, 0.6085], ["O", 0.6932, 0.823, 0.6045], ["O", 0.4028, 0.8724, 0.7356], ["O", 0.3912, 0.5314, 0.7496], ["O", 0.1764, 0.8536, 0.963], ["Si", 0.5022, 0.7073, 0.8575], ["O", 0.4138, 0.7918, 0.673], ["O", 0.3129, 0.1208, 0.7296], ["O", 0.864, 0.1703, 0.6076], ["O", 0.7993, 0.4812, 0.7113], ["O", 0.3276, 0.1749, 0.6051], ["O", 0.5388, 0.8995, 0.9218], ["O", 0.8515, 0.2053, 0.847], ["Si", 0.0351, 0.2299, 0.6838], ["O", 0.8335, 0.3264, 0.7988], ["Ca", 0.0686, 0.9087, 0.6429], ["Ca", 0.9802, 0.4912, 0.6843], ["Si", 0.5225, 0.5226, 0.7336], ["Si", 0.1416, 0.0258, 0.7159], ["O", 0.4071, 0.3095, 0.8585], ["Ca", 0.5804, 0.0089, 0.7682], ["Ca", 0.842, 0.8953, 0.7487], ["O", 0.0832, 0.3363, 0.7902], ["Ca", 0.1643, 0.1534, 0.9431], ["O", 0.457, 0.1304, 0.7773], ["Ca", 0.8048, 0.9713, 0.938], ["O", 0.8717, 0.1382, 0.9064], ["O", 0.4852, 0.5126, 0.7], ["O", 0.0538, 0.8985, 0.7381], ["Ca", 0.3471, 0.2716, 0.6868], ["N", 0.8772, 0.2315, 0.6902], ["Ca", 0.3817, 0.0282, 0.9357], ["O", 0.806, 0.4306, 0.6476], ["O", 0.2149, 0.38, 0.8444], ["O", 0.9291, 0.2821, 0.7472], ["Ca", 0.1006, 0.897, 0.8592], ["O", 0.1711, 0.8535, 0.6069], ["O", 0.2888, 0.9408, 0.8312], ["Ca", 0.6707, 0.5067, 0.6736], ["Ca", 0.178, 0.3341, 0.7466], ["Ca", 0.1523, 0.2004, 0.813], ["N", 0.8246, 0.6543, 0.6095], ["Ca", 0.384, 0.5696, 0.6514], ["O", 0.1589, 0.3393, 0.9624], ["Ca", 0.6594, 0.4467, 0.8807], ["O", 0.5608, 0.0115, 0.826], ["O", 0.556, 0.2667, 0.693], ["N", 0.5228, 0.5012, 0.9611], ["O", 0.823, 0.1494, 0.9659], ["O", 0.5041, 0.9871, 0.9683], ["Ca", 0.9518, 0.3292, 0.9385], ["Ca", 0.001, 0.6805, 0.9375], ["Ca", 0.7868, 0.9851, 0.8279], ["O", 0.1485, 0.3127, 0.6066], ["O", 0.9879, 0.5156, 0.6062], ["Ca", 0.3521, 0.853, 0.6331], ["O", 0.0054, 0.0233, 0.6057], ["Si", 0.4982, 0.8411, 0.9538], ["N", 0.4885, 0.5881, 0.8309], ["O", 0.5284, 0.5398, 0.6047], ["O", 0.4558, 0.3601, 0.6465], ["Si", 0.6519, 0.3398, 0.7209], ["O", 0.6587, 0.6813, 0.7403], ["N", 0.9986, 0.5054, 0.8429], ["O", 0.2753, 0.2999, 0.9046], ["O", 0.6514, 0.6799, 0.6514], ["O", 0.0628, 0.5503, 0.7709], ["N", 0.0919, 0.1534, 0.7089], ["Si", 0.4009, 0.2159, 0.7582], ["Si", 0.3492, 0.2138, 0.8909], ["Si", 0.8074, 0.1769, 0.7225], ["O", 0.3752, 0.7545, 0.851], ["Si", 0.676, 0.5024, 0.9526], ["O", 0.9793, 0.9828, 0.9648], ["Ca", 0.4933, 0.1835, 0.8233], ["O", 0.7322, 0.0048, 0.7279], ["O", 0.7419, 0.5281, 0.9212], ["Ca", 0.2028, 0.5524, 0.8158], ["Si", 0.4605, 0.2378, 0.6277], ["O", 0.6769, 0.3574, 0.9657], ["O", 0.0339, 0.691, 0.8866], ["O", 0.8184, 0.6513, 0.9672], ["O", 0.5395, 0.0041, 0.6061], ["Ca", 0.6974, 0.1817, 0.6408], ["Ca", 0.5111, 0.7717, 0.7121], ["O", 0.6508, 0.8482, 0.8646], ["Si", 0.9105, 0.5724, 0.6287], ["O", 0.433, 0.5691, 0.8812], ["Ca", 0.0394, 0.2299, 0.8753], ["O", 0.6124, 0.2999, 0.607], ["O", 0.7012, 0.342, 0.8444], ["Si", 0.01, 0.1679, 0.6194], ["O", 0.1633, 0.3965, 0.6771], ["O", 0.7182, 0.9042, 0.7854], ["O", 0.4488, 0.107, 0.6468], ["O", 0.0125, 0.1408, 0.6524], ["N", 0.3483, 0.6879, 0.9616], ["O", 0.3621, 0.7833, 0.7969], ["Ca", 0.4107, 0.0001, 0.6966], ["O", 0.0768, 0.4663, 0.8978], ["Si", 0.6769, 0.6757, 0.6191], ["Si", 0.3966, 0.8764, 0.8262], ["Si", 0.847, 0.3437, 0.8341], ["O", 0.0142, 0.0337, 0.8422], ["O", 0.1864, 0.9847, 0.6858]]}, "structure_after_r2scan": {"lattice_angstrom": [[9.228, 5.328, 0.0], [-9.228, 5.328, 0.0], [0.0, 0.0, 47.869]], "sites_fractional": [["Si", 0.9986, 0.5032, 0.5728], ["Si", 0.1716, 0.8372, 0.5741], ["Si", 0.9995, 0.9986, 0.5709], ["Si", 0.1659, 0.331, 0.5718], ["Si", 0.3323, 0.6644, 0.5744], ["Si", 0.3319, 0.166, 0.5711], ["Si", 0.5042, 0.505, 0.5708], ["Si", 0.6689, 0.8317, 0.5715], ["Si", 0.5083, 0.9985, 0.5734], ["Si", 0.6555, 0.3261, 0.5734], ["Si", 0.834, 0.6634, 0.5731], ["Si", 0.8355, 0.167, 0.5724], ["C", 0.1672, 0.6675, 0.5602], ["C", 0.3388, 0.0016, 0.5599], ["C", 0.1651, 0.1652, 0.5586], ["C", 0.3322, 0.4977, 0.5602], ["C", 0.5, 0.8289, 0.5596], ["C", 0.4978, 0.3345, 0.5588], ["C", 0.6713, 0.6675, 0.558], ["C", 0.8335, 0.0009, 0.5591], ["C", 0.6701, 0.1684, 0.56], ["C", 0.8281, 0.4948, 0.5602], ["C", 0.0008, 0.8321, 0.5603], ["C", 0.001, 0.3356, 0.5602], ["Si", 0.1671, 0.6673, 0.5205], ["Si", 0.3345, 0.9997, 0.5203], ["Si", 0.1666, 0.1665, 0.5194], ["Si", 0.3327, 0.4995, 0.5201], ["Si", 0.4994, 0.8322, 0.5202], ["Si", 0.5, 0.3336, 0.5196], ["Si", 0.6679, 0.6668, 0.5193], ["Si", 0.8329, 0.0, 0.5196], ["Si", 0.6677, 0.1673, 0.5201], ["Si", 0.8317, 0.4987, 0.5203], ["Si", 1.0, 0.8328, 0.5202], ["Si", 0.0001, 0.3341, 0.52], ["C", 0.1667, 0.5, 0.5069], ["C", 0.3333, 0.8333, 0.5069], ["C", 0.1667, 1.0, 0.5069], ["C", 0.3333, 0.3333, 0.5069], ["C", 0.5, 0.6667, 0.5069], ["C", 0.5, 0.1667, 0.5069], ["C", 0.6667, 0.5, 0.5069], ["C", 0.8333, 0.8333, 0.5069], ["C", 0.6667, 1.0, 0.5069], ["C", 0.8333, 0.3333, 0.5069], ["C", 0.0, 0.6667, 0.5069], ["C", 0.0, 0.1667, 0.5069], ["Si", 0.1667, 0.5, 0.4673], ["Si", 0.3333, 0.8333, 0.4673], ["Si", 0.1667, 1.0, 0.4673], ["Si", 0.3333, 0.3333, 0.4673], ["Si", 0.5, 0.6667, 0.4673], ["Si", 0.5, 0.1667, 0.4673], ["Si", 0.6667, 0.5, 0.4673], ["Si", 0.8333, 0.8333, 0.4673], ["Si", 0.6667, 1.0, 0.4673], ["Si", 0.8333, 0.3333, 0.4673], ["Si", 0.0, 0.6667, 0.4673], ["Si", 0.0, 0.1667, 0.4673], ["C", 0.1667, 0.6667, 0.4541], ["C", 0.3333, 0.0, 0.4541], ["C", 0.1667, 0.1667, 0.4541], ["C", 0.3333, 0.5, 0.4541], ["C", 0.5, 0.8333, 0.4541], ["C", 0.5, 0.3333, 0.4541], ["C", 0.6667, 0.6667, 0.4541], ["C", 0.8333, 0.0, 0.4541], ["C", 0.6667, 0.1667, 0.4541], ["C", 0.8333, 0.5, 0.4541], ["C", 0.0, 0.8333, 0.4541], ["C", 0.0, 0.3333, 0.4541], ["Si", 0.1667, 0.6667, 0.4147], ["Si", 0.3333, 0.0, 0.4147], ["Si", 0.1667, 0.1667, 0.4147], ["Si", 0.3333, 0.5, 0.4147], ["Si", 0.5, 0.8333, 0.4147], ["Si", 0.5, 0.3333, 0.4147], ["Si", 0.6667, 0.6667, 0.4147], ["Si", 0.8333, 0.0, 0.4147], ["Si", 0.6667, 0.1667, 0.4147], ["Si", 0.8333, 0.5, 0.4147], ["Si", 0.0, 0.8333, 0.4147], ["Si", 0.0, 0.3333, 0.4147], ["C", 1.0, 0.5, 0.4017], ["C", 0.1667, 0.8333, 0.4017], ["C", 0.0, 0.0, 0.4017], ["C", 0.1667, 0.3333, 0.4017], ["C", 0.3333, 0.6667, 0.4017], ["C", 0.3333, 0.1667, 0.4017], ["C", 0.5, 0.5, 0.4017], ["C", 0.6667, 0.8333, 0.4017], ["C", 0.5, 1.0, 0.4017], ["C", 0.6667, 0.3333, 0.4017], ["C", 0.8333, 0.6667, 0.4017], ["C", 0.8333, 0.1667, 0.4017], ["Si", 1.0, 0.5, 0.3621], ["Si", 0.1667, 0.8333, 0.3621], ["Si", 0.0, 0.0, 0.3621], ["Si", 0.1667, 0.3333, 0.3621], ["Si", 0.3333, 0.6667, 0.3621], ["Si", 0.3333, 0.1667, 0.3621], ["Si", 0.5, 0.5, 0.3621], ["Si", 0.6667, 0.8333, 0.3621], ["Si", 0.5, 1.0, 0.3621], ["Si", 0.6667, 0.3333, 0.3621], ["Si", 0.8333, 0.6667, 0.3621], ["Si", 0.8333, 0.1667, 0.3621], ["C", 0.1667, 0.6667, 0.3489], ["C", 0.3333, 0.0, 0.3489], ["C", 0.1667, 0.1667, 0.3489], ["C", 0.3333, 0.5, 0.3489], ["C", 0.5, 0.8333, 0.3489], ["C", 0.5, 0.3333, 0.3489], ["C", 0.6667, 0.6667, 0.3489], ["C", 0.8333, 0.0, 0.3489], ["C", 0.6667, 0.1667, 0.3489], ["C", 0.8333, 0.5, 0.3489], ["C", 0.0, 0.8333, 0.3489], ["C", 0.0, 0.3333, 0.3489], ["H", 0.1667, 0.6667, 0.3266], ["H", 0.3333, 0.0, 0.3266], ["H", 0.1667, 0.1667, 0.3266], ["H", 0.3333, 0.5, 0.3266], ["H", 0.5, 0.8333, 0.3266], ["H", 0.5, 0.3333, 0.3266], ["H", 0.6667, 0.6667, 0.3266], ["H", 0.8333, 0.0, 0.3266], ["H", 0.6667, 0.1667, 0.3266], ["H", 0.8333, 0.5, 0.3266], ["H", 0.0, 0.8333, 0.3266], ["H", 0.0, 0.3333, 0.3266], ["Si", 0.9987, 0.5035, 0.9996], ["Si", 0.1687, 0.8368, 0.9982], ["Si", 0.9939, 0.9944, 0.9993], ["Si", 0.1639, 0.3351, 0.9981], ["Si", 0.3309, 0.6673, 0.9981], ["Si", 0.3369, 0.1672, 0.9995], ["Si", 0.5008, 0.4992, 0.9976], ["Si", 0.6614, 0.8313, 0.0027], ["Si", 0.4996, 0.9995, 0.0029], ["Si", 0.6671, 0.3356, 0.0007], ["Si", 0.8315, 0.6661, 0.0021], ["Si", 0.8304, 0.163, 1.0], ["C", 0.1666, 0.6688, 0.0122], ["C", 0.3328, 0.0004, 0.0134], ["C", 0.1649, 0.1661, 0.0111], ["C", 0.3328, 0.4999, 0.0111], ["C", 0.4962, 0.8314, 0.0148], ["C", 0.4997, 0.334, 0.0131], ["C", 0.6643, 0.666, 0.0135], ["C", 0.831, 0.9977, 0.0137], ["C", 0.6665, 0.1684, 0.0131], ["C", 0.8328, 0.5003, 0.0142], ["C", 0.0003, 0.8327, 0.0127], ["C", 0.9982, 0.3338, 0.0122], ["Si", 0.1669, 0.6673, 0.0519], ["Si", 0.3327, 0.9997, 0.0526], ["Si", 0.1663, 0.1668, 0.0516], ["Si", 0.3333, 0.4998, 0.0515], ["Si", 0.4985, 0.8322, 0.0533], ["Si", 0.4997, 0.3336, 0.0523], ["Si", 0.6656, 0.666, 0.0527], ["Si", 0.8332, 0.9996, 0.0528], ["Si", 0.6669, 0.1676, 0.0527], ["Si", 0.8334, 0.4999, 0.0529], ["Si", 0.0004, 0.8331, 0.0523], ["Si", 0.0, 0.3336, 0.052], ["C", 0.1667, 0.5, 0.0656], ["C", 0.3333, 0.8333, 0.0656], ["C", 0.1667, 1.0, 0.0656], ["C", 0.3333, 0.3333, 0.0656], ["C", 0.5, 0.6667, 0.0656], ["C", 0.5, 0.1667, 0.0656], ["C", 0.6667, 0.5, 0.0656], ["C", 0.8333, 0.8333, 0.0656], ["C", 0.6667, 1.0, 0.0656], ["C", 0.8333, 0.3333, 0.0656], ["C", 0.0, 0.6667, 0.0656], ["C", 0.0, 0.1667, 0.0656], ["Si", 0.1667, 0.5, 0.1052], ["Si", 0.3333, 0.8333, 0.1052], ["Si", 0.1667, 1.0, 0.1052], ["Si", 0.3333, 0.3333, 0.1052], ["Si", 0.5, 0.6667, 0.1052], ["Si", 0.5, 0.1667, 0.1052], ["Si", 0.6667, 0.5, 0.1052], ["Si", 0.8333, 0.8333, 0.1052], ["Si", 0.6667, 1.0, 0.1052], ["Si", 0.8333, 0.3333, 0.1052], ["Si", 0.0, 0.6667, 0.1052], ["Si", 0.0, 0.1667, 0.1052], ["C", 0.1667, 0.6667, 0.1184], ["C", 0.3333, 0.0, 0.1184], ["C", 0.1667, 0.1667, 0.1184], ["C", 0.3333, 0.5, 0.1184], ["C", 0.5, 0.8333, 0.1184], ["C", 0.5, 0.3333, 0.1184], ["C", 0.6667, 0.6667, 0.1184], ["C", 0.8333, 0.0, 0.1184], ["C", 0.6667, 0.1667, 0.1184], ["C", 0.8333, 0.5, 0.1184], ["C", 0.0, 0.8333, 0.1184], ["C", 0.0, 0.3333, 0.1184], ["Si", 0.1667, 0.6667, 0.1578], ["Si", 0.3333, 0.0, 0.1578], ["Si", 0.1667, 0.1667, 0.1578], ["Si", 0.3333, 0.5, 0.1578], ["Si", 0.5, 0.8333, 0.1578], ["Si", 0.5, 0.3333, 0.1578], ["Si", 0.6667, 0.6667, 0.1578], ["Si", 0.8333, 0.0, 0.1578], ["Si", 0.6667, 0.1667, 0.1578], ["Si", 0.8333, 0.5, 0.1578], ["Si", 0.0, 0.8333, 0.1578], ["Si", 0.0, 0.3333, 0.1578], ["C", 1.0, 0.5, 0.1708], ["C", 0.1667, 0.8333, 0.1708], ["C", 0.0, 0.0, 0.1708], ["C", 0.1667, 0.3333, 0.1708], ["C", 0.3333, 0.6667, 0.1708], ["C", 0.3333, 0.1667, 0.1708], ["C", 0.5, 0.5, 0.1708], ["C", 0.6667, 0.8333, 0.1708], ["C", 0.5, 1.0, 0.1708], ["C", 0.6667, 0.3333, 0.1708], ["C", 0.8333, 0.6667, 0.1708], ["C", 0.8333, 0.1667, 0.1708], ["Si", 1.0, 0.5, 0.2104], ["Si", 0.1667, 0.8333, 0.2104], ["Si", 0.0, 0.0, 0.2104], ["Si", 0.1667, 0.3333, 0.2104], ["Si", 0.3333, 0.6667, 0.2104], ["Si", 0.3333, 0.1667, 0.2104], ["Si", 0.5, 0.5, 0.2104], ["Si", 0.6667, 0.8333, 0.2104], ["Si", 0.5, 1.0, 0.2104], ["Si", 0.6667, 0.3333, 0.2104], ["Si", 0.8333, 0.6667, 0.2104], ["Si", 0.8333, 0.1667, 0.2104], ["C", 0.1667, 0.6667, 0.2236], ["C", 0.3333, 0.0, 0.2236], ["C", 0.1667, 0.1667, 0.2236], ["C", 0.3333, 0.5, 0.2236], ["C", 0.5, 0.8333, 0.2236], ["C", 0.5, 0.3333, 0.2236], ["C", 0.6667, 0.6667, 0.2236], ["C", 0.8333, 0.0, 0.2236], ["C", 0.6667, 0.1667, 0.2236], ["C", 0.8333, 0.5, 0.2236], ["C", 0.0, 0.8333, 0.2236], ["C", 0.0, 0.3333, 0.2236], ["H", 0.1667, 0.6667, 0.2459], ["H", 0.3333, 0.0, 0.2459], ["H", 0.1667, 0.1667, 0.2459], ["H", 0.3333, 0.5, 0.2459], ["H", 0.5, 0.8333, 0.2459], ["H", 0.5, 0.3333, 0.2459], ["H", 0.6667, 0.6667, 0.2459], ["H", 0.8333, 0.0, 0.2459], ["H", 0.6667, 0.1667, 0.2459], ["H", 0.8333, 0.5, 0.2459], ["H", 0.0, 0.8333, 0.2459], ["H", 0.0, 0.3333, 0.2459], ["Si", 0.9711, 0.3752, 0.7781], ["Ca", 0.5359, 0.6823, 0.7864], ["Ca", 0.6611, 0.0501, 0.8854], ["O", 0.3445, 0.1616, 0.9655], ["O", 0.4959, 0.2223, 0.9009], ["Ca", 0.2184, 0.787, 0.7597], ["Si", 0.0457, 0.5554, 0.8768], ["O", 0.2232, 0.0402, 0.8953], ["Ca", 0.349, 0.5089, 0.9345], ["O", 0.6379, 0.831, 0.968], ["O", 0.0157, 0.6759, 0.6527], ["O", 0.2829, 0.2212, 0.7772], ["O", 0.6762, 0.2, 0.732], ["N", 0.5439, 0.3644, 0.7461], ["Si", 0.3798, 0.4488, 0.8545], ["O", 0.995, 0.512, 0.9657], ["O", 0.3298, 0.6545, 0.6082], ["O", 0.6906, 0.8198, 0.6053], ["O", 0.411, 0.8554, 0.7333], ["O", 0.3901, 0.5084, 0.7549], ["O", 0.1746, 0.8516, 0.964], ["Si", 0.5039, 0.7041, 0.8584], ["O", 0.5174, 0.9087, 0.6705], ["O", 0.314, 0.1141, 0.73], ["O", 0.861, 0.165, 0.608], ["O", 0.7972, 0.4781, 0.7126], ["O", 0.3264, 0.1771, 0.6052], ["O", 0.5388, 0.8945, 0.9221], ["O", 0.8533, 0.2088, 0.8486], ["Si", 0.0393, 0.2219, 0.6839], ["O", 0.8365, 0.3277, 0.8], ["Ca", 0.0767, 0.9062, 0.6428], ["Ca", 0.968, 0.4866, 0.6845], ["Si", 0.5248, 0.5158, 0.7374], ["Si", 0.1435, 0.0173, 0.7158], ["O", 0.4029, 0.3036, 0.859], ["Ca", 0.582, 0.9962, 0.7666], ["Ca", 0.8473, 0.888, 0.7511], ["O", 0.0815, 0.3274, 0.792], ["Ca", 0.1644, 0.1519, 0.944], ["O", 0.4564, 0.1125, 0.777], ["Ca", 0.8043, 0.9693, 0.9389], ["O", 0.8693, 0.1356, 0.9073], ["O", 0.4939, 0.5133, 0.704], ["O", 0.0573, 0.8911, 0.7384], ["Ca", 0.3464, 0.2796, 0.6888], ["N", 0.8913, 0.2368, 0.6918], ["Ca", 0.3734, 0.0194, 0.9366], ["O", 0.8006, 0.426, 0.6487], ["O", 0.2138, 0.3788, 0.8456], ["O", 0.929, 0.2773, 0.7489], ["Ca", 0.1001, 0.8935, 0.8602], ["O", 0.1766, 0.8495, 0.6076], ["O", 0.2929, 0.9402, 0.833], ["Ca", 0.6639, 0.501, 0.6744], ["Ca", 0.1772, 0.3185, 0.7493], ["Ca", 0.1549, 0.195, 0.8152], ["N", 0.8214, 0.651, 0.6104], ["Ca", 0.3394, 0.4897, 0.6372], ["O", 0.1593, 0.3381, 0.9631], ["Ca", 0.652, 0.4405, 0.8816], ["O", 0.5636, 0.0091, 0.829], ["O", 0.5531, 0.2685, 0.6941], ["N", 0.5225, 0.5007, 0.9618], ["O", 0.8231, 0.1481, 0.9664], ["O", 0.503, 0.9846, 0.9683], ["Ca", 0.953, 0.3282, 0.9397], ["Ca", 0.0013, 0.6801, 0.9386], ["Ca", 0.7883, 0.9886, 0.8293], ["O", 0.1471, 0.3091, 0.6077], ["O", 0.9844, 0.5111, 0.6069], ["Ca", 0.3628, 0.8514, 0.6337], ["O", 0.0039, 0.0189, 0.606], ["Si", 0.4972, 0.8382, 0.9542], ["N", 0.4875, 0.5847, 0.832], ["O", 0.5262, 0.5363, 0.6049], ["O", 0.451, 0.3539, 0.6469], ["Si", 0.6506, 0.3349, 0.722], ["O", 0.6599, 0.6733, 0.7454], ["N", 0.0011, 0.5086, 0.8439], ["O", 0.2725, 0.297, 0.9049], ["O", 0.6442, 0.673, 0.6524], ["O", 0.0702, 0.5464, 0.7728], ["N", 0.0942, 0.1461, 0.7095], ["Si", 0.4002, 0.2025, 0.7591], ["Si", 0.3446, 0.2089, 0.8914], ["Si", 0.8146, 0.1752, 0.7233], ["O", 0.3763, 0.7512, 0.8523], ["Si", 0.6748, 0.5014, 0.9528], ["O", 0.979, 0.9813, 0.9652], ["Ca", 0.4989, 0.1809, 0.823], ["O", 0.7469, 0.0042, 0.7289], ["O", 0.7406, 0.5277, 0.9213], ["Ca", 0.2045, 0.5497, 0.8166], ["Si", 0.4603, 0.2343, 0.6275], ["O", 0.6768, 0.3576, 0.9661], ["O", 0.0462, 0.6949, 0.8885], ["O", 0.8175, 0.6496, 0.9675], ["O", 0.5381, 0.9984, 0.6061], ["Ca", 0.6717, 0.1327, 0.645], ["Ca", 0.548, 0.7917, 0.7045], ["O", 0.6534, 0.8441, 0.8656], ["Si", 0.9044, 0.5655, 0.6293], ["O", 0.4346, 0.5655, 0.8822], ["Ca", 0.0386, 0.2296, 0.8767], ["O", 0.6103, 0.2963, 0.6073], ["O", 0.7018, 0.3427, 0.8452], ["Si", 0.0037, 0.1596, 0.6198], ["O", 0.178, 0.379, 0.6748], ["O", 0.7219, 0.9048, 0.7868], ["O", 0.442, 0.1031, 0.6467], ["O", 0.0041, 0.1288, 0.6526], ["N", 0.3477, 0.6861, 0.9622], ["O", 0.367, 0.784, 0.7981], ["Ca", 0.4241, 0.0138, 0.6973], ["O", 0.0732, 0.46, 0.8984], ["Si", 0.6748, 0.674, 0.6202], ["Si", 0.3992, 0.8747, 0.8277], ["Si", 0.8497, 0.347, 0.8353], ["O", 0.0128, 0.0319, 0.8442], ["O", 0.1867, 0.9742, 0.686]]}, "definitions": "The barrier for holes is the channel's valence edge less the insulator's, and that for electrons is the insulator's conduction edge less the channel's. By our own rule, the glass's valence edge passes over one filled level for every 20 anions, which in oxides usually puts it 0.2 to 0.7 eV under the highest, and with nitrogen can put it further. Its conduction edge passes over up to as many empty levels that are spread over fewer than ten atoms.", "run_times": ["r²SCAN and HSE06 on the channel's crystal (8 atoms): 8 s on 16 vCPUs (Intel Xeon).", "melt, quench and vibrations of the glass with PET-MAD, 6 runs (117 atoms): 2,469 to 2,604 s each on 4 vCPUs (AMD EPYC).", "r²SCAN relaxation of the glass in the DFT code, 6 runs (117 atoms): 435 to 761 s each on 16 vCPUs (Intel Xeon).", "levels of the glass in the DFT code, once with HSE06 and twice with dielectric-dependent PBE0, 6 runs (117 atoms): 276 to 743 s each on 16 vCPUs (AMD EPYC, Intel Xeon).", "melt and quench of the insulator on the channel with PET-MAD, 10 runs (289 atoms): 979 to 1,492 s each on 16 vCPUs (AMD EPYC, Intel Xeon).", "r²SCAN relaxation of the stack in the DFT code, 10 runs (385 atoms): 269 to 804 s each on 16 vCPUs (AMD EPYC, Intel Xeon)."]}